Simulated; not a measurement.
{"formula": "TaRu2Pt", "space_group": "P4/mmm", "property": "optical response and colour of a metal", "method": {"name": "r²SCAN", "program": "dft", "known_error": "In our tests on 21 metals, its reflectance near 633 nm missed the measured one by 4 percentage points in the median, but by 19 to 28 in copper, TiN and AuAl₂, and in an earlier test by 38 in VN."}, "notes": ["The spectrum is that of independent particles, without local fields or spin–orbit coupling. The free electrons' damping isn't calculated, but taken as 0.1 eV. The transitions between bands are smeared by 0.1 eV, and their lifetimes, which would smooth peaks and dips, are left out.", "A reflectance is a flat surface's at normal incidence, and the colour is that of its mirror reflection in daylight. They and ε are means over polarisations. The film is free-standing and has that mean ε, and the sunlight is AM1.5G. The sphere is far smaller than the wavelength, and a value for a range is a mean over photon energy. The dip is the lowest clear local minimum from 390 to 750 nm, and its place is only rough.", "The lowest plasmon is taken as the first energy at which ε₁ rises through zero with an ε₂ under 2, or under 5 if that zero is sharp. The strongest peak of energy loss can lie far higher. Over 8 eV ε₁ often grazes zero, so the plasmon can be many eV wide, and another zero could have counted. Its energy hasn't been tested against measurement."], "structure": {"cell": {"a": 3.914, "c": 3.852}, "sites": [["Ta", "1a", 0, 0, 0], ["Ru", "2e", 0, 0.5, 0.5], ["Pt", "1c", 0.5, 0.5, 0]], "relaxed_in": "r²SCAN", "starting_structure": "a calculated one from the Alexandria database"}, "values": {"unscreened_plasma_energy_of_free_electrons_eV": 5.89, "least_unscreened_plasma_energy_over_polarisations_eV": 5.24, "polarisation_of_plasmon_and_onset": "across c", "lowest_plasmon_eV": 13.59, "interband_onset_eV": null, "reflectance_percent": {"450 nm": 63, "550 nm": 61, "633 nm": 58, "650 nm": 57}, "permittivity_at_633_nm": {"ε1": 18, "ε2": 35}, "dip_in_reflectance": {"wavelength_nm": 740, "reflectance_percent": 53}, "interband_ε2": {"0.5 eV": 60, "0.75 eV": 44, "1 eV": 29, "1.25 eV": 27, "1.5 eV": 25, "2 eV": 35, "3 eV": 31, "5 eV": 12}, "colour_CIELAB": {"L*": 82, "a*": -2, "b*": -3, "C*": 3}, "sunlight_absorbed_by_an_opaque_piece_percent": 38, "daylight_through_a_10_nm_film_percent": 10, "width_of_hyperbolic_range_eV": 0.0, "absorption_of_a_small_sphere_in_water_um2_per_um3": {"400 to 700 nm": 6.8, "700 to 1350 nm": 4.4}, "mean_interband_ε2_from_800_to_2500_nm": 34}, "ground_state": {"method": "r²SCAN", "program": "dft", "energy_above_hull_meV_per_atom": 0, "magnetic_order": "none"}, "notes_on_the_results": {"notes": ["The free electrons' plasma energy is 5.89 eV (6.2 across c and 5.2 along c). The plasmon is given for light polarised across c, where the crystal conducts best. That polarisation's ε₁ first rises through zero at 1.40 eV, but with an ε₂ of 25 that is too damped to count as a plasmon. The lowest zero that is sharp, or has little loss, is the plasmon at 13.59 eV.", "Up to 8 eV, the mean ε₂ of the transitions between bands has a local peak of 43 at 2.4 eV. For light polarised across c, the ε₂ of the transitions between bands is already over 1 at 0.3 eV, the lowest energy that is looked at, so no onset is given. A clear window, in which it stays under 1 just above the plasmon, is looked for only where the plasmon lies under 5 eV.", "At 633 nm, depending on the polarisation, it reflects 56% across c and 61% along c, a contrast of 5 points.", "Between 0.5 and 5 eV, a small sphere of it in water absorbs with its most prominent peak at 1.56 eV, where its cross-section for each volume is 5.4 μm² per μm³ and ε is 4.8 + 24i for the polarisation that absorbs most. By 5 eV that cross-section has risen further, to 39. The sphere's plasmon needs ε₁ near −3.5 and a small ε₂.", "From 0.94 eV to 1.40 eV, ε₁ is negative for one polarisation and positive for another, and that is the widest of several such stretches. But to count as hyperbolic it has to be larger in size than ε₂ in both, and no such range is 0.05 eV wide. Within that stretch it comes nearest at 1.16 eV, where ε is −9.3 + 30i across c and 9.3 + 31i along c."]}, "run_times": {"this_property": ["r²SCAN single point with independent-particle optics (4 atoms, 972 k-points, 39 empty bands): 3.5 min on 4 vCPUs (AMD EPYC)."]}}